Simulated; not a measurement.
{"formula": "ScFeRh4Ga2", "space_group": "P4/mmm", "property": "orbital make-up of the electronic states", "method": {"name": "r²SCAN, with Löwdin's projections of the states", "program": "our DFT code", "known_error": "In our tests on 61 crystals, our DFT code and VASP agreed within 0.05 eV on a centre and 1 point on a share nine times in ten, but another choice of orbitals often changes a share by 10 to 60% of itself, and typically moves a centre by 0.1 eV, or by 0.3 for an early metal's d and 0.7 for a metal's p."}, "notes": ["Our DFT code projects the states on free atoms' orbitals, made orthogonal by Löwdin's method, and our own script averages over energy, so counts and shares are approximate.", "A shell's centre is the mean energy of the middle 80% of its filled states, over all its element's atoms, and its marks are the means around their 10% and 90% points. Its count includes its share of the bonds, so a formally empty shell has one too.", "Energies are from the Fermi level, and states are counted down to −12 eV, or −17 for Sc 3d, Ga 4s and Ga 4p. A shell may have gaps between its marks, so its centre is a mean and needn't be a level. Weight in a distant band can pull a mark far out, and the centre too.", "Densities of states are of both spins, and are converged to about 5%, except beside narrow peaks and in dips. Those at the Fermi level are averaged over about 0.1 eV, so beside a steep edge they take in its tail.", "The rest of the states lies in shells that aren't named, such as most elements' outer s, or in no orbital, as between the atoms. Most metals' empty p shells aren't projected on, so their neighbours' counts and shares take in part of that weight.", "The d shell of Sc is wide enough to take in part of the neighbours' states, so its weight in the filled states and at the Fermi level can be too high.", "The remaining notes are on the crystal's structure and ground state.", "r²SCAN can give a metal moments that are too large, or that the real one lacks, and can choose the wrong order."], "structure": {"cell": {"a": 4.291, "c": 6.113}, "sites": [["Sc", "1a", 0, 0, 0], ["Fe", "1d", 0.5, 0.5, 0.5], ["Rh", "4i", 0, 0.5, 0.2614], ["Ga", "1b", 0, 0, 0.5], ["Ga", "1c", 0.5, 0.5, 0]], "relaxed_in": "r²SCAN", "starting_structure": "a calculated one from the Open Quantum Materials Database"}, "values": {"filled_shells": {"Sc 3d": {"electrons_per_atom": 1.8, "centre_eV": -3.11, "lower_mark_eV": -6.1, "upper_mark_eV": -1.0}, "Fe 3d": {"electrons_per_atom": 6.4, "centre_eV": -3.98, "lower_mark_eV": -5.5, "upper_mark_eV": -1.4}, "Rh 4d": {"electrons_per_atom": 8.4, "centre_eV": -3.03, "lower_mark_eV": -5.1, "upper_mark_eV": -1.4}, "Ga 4s": {"electrons_per_atom": 1.2, "centre_eV": -7.57, "lower_mark_eV": -9.0, "upper_mark_eV": -2.5}, "Ga 4p": {"electrons_per_atom": 2.3, "centre_eV": -3.98, "lower_mark_eV": -6.0, "upper_mark_eV": -1.3}}, "states_at_the_fermi_level_per_eV_per_atom": 0.2, "mean_states_per_eV_per_atom_in_ranges_from_the_fermi_level": {"−1.5 to 0 eV": 0.45, "−0.3 to 0 eV": 0.18, "0 to 0.3 eV": 0.32, "0 to 1.5 eV": 0.68}, "shares_at_the_fermi_level_percent": {"Rh 4d": 53, "Fe 3d": 25, "Ga 4p": 12, "Sc 3d": 5, "Ga 4s": 1, "the rest": 4}, "states_at_the_fermi_level_per_eV_per_atom_of_its_element": {"Sc 3d": 0.083, "Fe 3d": 0.4, "Rh 4d": 0.22, "Ga 4s": 0.006, "Ga 4p": 0.1}}, "ground_state": {"method": "r²SCAN", "program": "our DFT code", "energy_above_hull_meV_per_atom": 0, "magnetic_order": "antiferromagnetic"}, "notes_on_the_results": {"notes": ["Within 1.5 eV of the Fermi level the density of states, per eV and atom and averaged over about 0.1 eV, is highest (1.11) at +1.20 eV. Within 1.5 eV of the Fermi level it is lowest (0.16) at −0.25 eV."]}, "run_times": {"this_property": ["Our DFT code, r²SCAN single point with density of states (16 atoms, 192 k-points, 1,350-point k-mesh for the density of states, spin-polarised): 68 s on 16 vCPUs (AMD EPYC)."]}}